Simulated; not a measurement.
{"formula": "TiNi9Sn2", "space_group": "P4/mmm", "property": "plasma frequency and Fermi velocity", "method": {"name": "r²SCAN", "program": "The DFT code and BoltzTraP2 26.3.1", "known_error": "In our tests on 28 metals, its plasma frequencies missed the measured ones by 13% in the median and were mostly too high, most of all in the magnets Fe and FeSn, at 1.7 and 2.6 times the measured."}, "notes": ["BoltzTraP2 interpolated the bands from 889 irreducible k-points. The sums over the Fermi surface are at 300 K, without spin–orbit coupling. The plasma frequency is Drude's, unscreened. All electrons are taken to have one mean free path λ, which isn't calculated. Correlations that make electrons heavier are left out."], "values": {"plasma_frequency_eV": 2.24, "rms_fermi_velocity_1e5_m_per_s": 2.38, "resistivity_times_mean_free_path_1e-16_ohm_m2": 28.2, "lowest_plasma_frequency_eV": 2.08, "highest_plasma_frequency_eV": 2.31, "resistivity_times_mean_free_path_along_best_axis_1e-16_ohm_m2": 26.5, "resistivity_times_mean_free_path_along_worst_axis_1e-16_ohm_m2": 32.4}, "structure": {"cell": {"a": 3.66, "c": 10.883}, "sites": [["Ti", "1a", 0, 0, 0], ["Ni", "1c", 0.5, 0.5, 0], ["Ni", "2e", 0, 0.5, 0.5], ["Ni", "2h", 0.5, 0.5, 0.3308], ["Ni", "4i", 0, 0.5, 0.1576], ["Sn", "2g", 0, 0, 0.3291]], "relaxed_in": "r²SCAN", "starting_structure": "a calculated one from the Alexandria database"}, "ground_state": {"method": "r²SCAN", "program": "dft", "energy_above_hull_meV_per_atom": 4, "magnetic_order": "none"}, "notes_on_the_results": {"notes": ["The plasma frequency is 2.31 eV in the ab plane and 2.08 along c, with a root mean square of 2.24. On their own k-mesh, these sums have 0.41 states per eV and atom at the Fermi level.", "The resistivity times λ is 26.5 × 10⁻¹⁶ Ω m² in the ab plane and 32.4 along c, with a harmonic mean of 28.2."]}, "run_times": {"this_property": ["r²SCAN single point with band energies (12 atoms, 324 k-points, bands at 60 k-points): 25 s on 4 vCPUs (AMD EPYC).", "r²SCAN single point with band energies, 7 runs (12 atoms, 324 k-points): from 12 s (bands at 140 k-points) to 25 s (bands at 320 k-points) on 16 vCPUs (AMD EPYC), summing to 2.1 min.", "BoltzTraP2, band interpolation and Boltzmann transport, 4 runs (12 atoms, 11 bands): from 5 s (60 irreducible k-points) to 12 s (889 irreducible k-points) on 4 vCPUs (AMD EPYC), summing to 29 s.", "Together these used 38 vCPU-minutes."]}}